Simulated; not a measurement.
{"formula": "La2Mg4PdPt", "space_group": "Amm2", "property": "relaxed structure and formation energy", "method": {"name": "r²SCAN", "program": "dft", "known_error": "On alloys and other crystals with few anions or none in our tests, it missed measured formation enthalpies by 0.05 eV per atom and volumes by 1.5% on average. Its competing phases and elements may have used any of our builds. Put on one zero, their energies agreed within 0.13 meV per atom in nine of ten, but about one magnetic run in fifty ended in another state."}, "notes": ["A learned potential took the relaxation's first steps, and DFT finished it. No distortion of lower symmetry was looked for, except any that an order of spins or orbitals brings, so the crystal may be unstable against one.", "The values with spin–orbit coupling rest on a further run, with no atom moved. All the others leave it out.", "The hull is built from a list of measured and predicted phases of these elements, in the same method. Most of those were relaxed by a learned potential and then loosely by DFT, which in a few left the potential's cell as it was.", "In our tests the cohesive energies of 22 transition metals missed by 0.4 eV per atom on average, and a compound carries its elements' errors in proportion.", "The states at the Fermi level are averaged over about 0.1 eV.", "A label such as La1 counts that element's sites, in the structure's order.", "Our list of phases has no other structure of this formula, so none was compared."], "values": {"formation_energy_eV_per_atom": -0.646, "energy_above_hull_meV_per_atom": 1, "cohesive_energy_eV_per_atom": 3.71, "band_gap_eV": 0.0, "states_at_fermi_level_per_eV_per_atom": 0.52, "unenhanced_sommerfeld_coefficient_mJ_per_K2_per_mol_of_atoms": 1.23, "density_g_per_cm3": 5.95, "volume_Å3_per_atom": 23.61, "magnetic_order": "none", "formation_energy_with_spin_orbit_eV_per_atom": -0.638, "band_gap_with_spin_orbit_eV": 0.0, "states_at_fermi_level_with_spin_orbit_per_eV_per_atom": 0.51, "dimensions_of_bonding": 3, "is_polar": true, "nearest_neighbours_Å": {"Mg–Pt": 2.8, "Mg–Pd": 2.81, "La–Pd": 2.95, "La–Pt": 2.99}, "neighbours": {"La1": "3 Pd (1 at 2.95 and 2 at 3.14 Å) and 10 Mg (2 at 3.41, 4 at 3.50 and 4 at 3.52 Å)", "La2": "3 Pt (1 at 2.99 and 2 at 3.11 Å) and 10 Mg (2 at 3.38, 4 at 3.47 and 4 at 3.53 Å)", "Mg1": "2 Pd at 2.81 Å, 1 Pt at 2.82 Å, 4 Mg (2 at 3.07, 1 at 3.29 and 1 at 3.38 Å) and 5 La (1 at 3.41, 2 at 3.47 and 2 at 3.52 Å)", "Mg2": "2 Pt at 2.80 Å, 1 Pd at 2.85 Å, 4 Mg (2 at 3.07, 1 at 3.24 and 1 at 3.38 Å) and 5 La (1 at 3.38, 2 at 3.50 and 2 at 3.53 Å)", "Pd": "6 Mg (4 at 2.81 and 2 at 2.85 Å) and 3 La (1 at 2.95 and 2 at 3.14 Å)", "Pt": "6 Mg (4 at 2.80 and 2 at 2.82 Å) and 3 La (1 at 2.99 and 2 at 3.11 Å)"}, "lowest_mixture_of_other_formulas": [{"formula": "LaMg2Pd", "space_group": "Cmcm", "share_of_atoms": 0.5, "formation_energy_eV_per_atom": -0.54, "structure_is_from": "the Materials Project"}, {"formula": "LaMg2Pt", "space_group": "Cmcm", "share_of_atoms": 0.5, "formation_energy_eV_per_atom": -0.753, "structure_is_by_analogy": true}], "energy_above_that_mixture_meV_per_atom": 1}, "structure": {"cell": {"a": 8.344, "b": 4.327, "c": 10.465}, "sites": [["La", "2a", 0, 0, 0], ["La", "2b", 0.5, 0, 0.12], ["Mg", "4c", 0.1969, 0, 0.7142], ["Mg", "4c", 0.3061, 0, 0.4033], ["Pd", "2a", 0, 0, 0.2819], ["Pt", "2b", 0.5, 0, 0.834]], "relaxed_in": "r²SCAN", "before_relaxation": {"source": "a calculated one from the Open Quantum Materials Database", "space_group": "Amm2", "cell": {"a": 8.346, "b": 4.323, "c": 10.485}, "sites": [["La", "2a", 0, 0, 0], ["La", "2b", 0.5, 0, 0.1217], ["Mg", "4c", 0.1964, 0, 0.7137], ["Mg", "4c", 0.3055, 0, 0.4061], ["Pd", "2a", 0, 0, 0.2842], ["Pt", "2b", 0.5, 0, 0.834]]}}, "notes_on_the_results": {"notes": ["The formation energy is relative to double hcp La, hcp Mg, fcc Pd (ferromagnetic in r²SCAN, unlike the real metal; the moments lower that metal by about 10 meV per Pd atom) and fcc Pt.", "The relaxed crystal is itself among the listed phases, one from OQMD.", "No lower state came from starting with parallel or opposed spins."]}, "run_times": {"relaxation_and_ground_state": ["The learned potential PET-MAD, first guess at the structure, which DFT may not use (8 atoms): 11 s on 4 vCPUs (AMD EPYC).", "r²SCAN single point, 8 runs (8 atoms): from 17 s (256 k-points, light settings) to 48 s (480 k-points) on 4 vCPUs (AMD EPYC), summing to 4.3 min.", "r²SCAN single point, 4 runs (16 atoms, spin-polarised, light settings): from 19 s (120 k-points) to 25 s (128 k-points) on 16 vCPUs (AMD EPYC), summing to 89 s.", "r²SCAN relaxation (8 atoms, 240 k-points, 5 steps): 13 s on 16 vCPUs (AMD EPYC).", "r²SCAN single point with band energies (8 atoms, 240 k-points, bands at 222 k-points): 18 s on 16 vCPUs (AMD EPYC).", "r²SCAN single point with density of states (8 atoms, 108 k-points, 864-point k-mesh for the density of states): 31 s on 4 vCPUs (AMD EPYC).", "r²SCAN+SOC single point with density of states (8 atoms, 108 k-points, 864-point k-mesh for the density of states): 31 s on 16 vCPUs (AMD EPYC).", "Together these used 60 vCPU-minutes."]}}